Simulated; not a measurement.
{"formula": "Ca3Au2Sb2", "space_group": "C2/m", "property": "orbital make-up of the electronic states", "method": {"name": "r²SCAN+rVV10, with Löwdin's projections of the states", "program": "our DFT code", "known_error": "In our tests on 61 crystals, our DFT code and VASP agreed within 0.05 eV on a centre and 1 point on a share nine times in ten, but another choice of orbitals often changes a share by 10 to 60% of itself, and typically moves a centre by 0.1 eV, or by 0.3 for an early metal's d and 0.7 for a metal's p."}, "notes": ["Our DFT code projects the states on free atoms' orbitals, made orthogonal by Löwdin's method, and our own script averages over energy, so counts and shares are approximate.", "A shell's centre is the mean energy of the middle 80% of its filled states, over all its element's atoms, and its marks are the means around their 10% and 90% points. Its count includes its share of the bonds, so a formally empty shell has one too.", "Energies are from the Fermi level, and states are counted down to −12 eV, or −17 for Sb 5s and Sb 5p. A shell may have gaps between its marks, so its centre is a mean and needn't be a level. Weight in a distant band can pull a mark far out, and the centre too.", "Densities of states are of both spins, and are converged to about 5%, except beside narrow peaks and in dips. Those at the Fermi level are averaged over about 0.1 eV, so beside a steep edge they take in its tail.", "The rest of the states lies in shells that aren't named, such as most elements' outer s, or in no orbital, as between the atoms. Most metals' empty p shells aren't projected on, so their neighbours' counts and shares take in part of that weight.", "The empty d shell of Ca is projected on for the shares, and not for the counts.", "The d shell of Ca is wide enough to take in part of the neighbours' states, so its weight at the Fermi level can be too high.", "These states are calculated without spin–orbit coupling, which would split Au 5d and Sb 5p."], "values": {"filled_shells": {"Au 5d": {"electrons_per_atom": 9.8, "centre_eV": -4.57, "lower_mark_eV": -5.7, "upper_mark_eV": -3.2}, "Sb 5s": {"electrons_per_atom": 1.8, "centre_eV": -9.37, "lower_mark_eV": -10.3, "upper_mark_eV": -5.5}, "Sb 5p": {"electrons_per_atom": 4.5, "centre_eV": -2.43, "lower_mark_eV": -4.8, "upper_mark_eV": -0.7}}, "states_at_the_fermi_level_per_eV_per_atom": 0.32, "mean_states_per_eV_per_atom_in_ranges_from_the_fermi_level": {"−1.5 to 0 eV": 0.46, "−0.3 to 0 eV": 0.3, "0 to 0.3 eV": 0.36, "0 to 1.5 eV": 0.32}, "shares_at_the_fermi_level_percent": {"Sb 5p": 42, "Ca 3d": 30, "Au 5d": 5, "Sb 5s": 2, "the rest": 21}, "states_at_the_fermi_level_per_eV_per_atom_of_its_element": {"Ca 3d": 0.23, "Au 5d": 0.055, "Sb 5s": 0.021, "Sb 5p": 0.47}}, "structure": {"cell": {"a": 11.222, "b": 4.519, "c": 7.604, "beta": 108.05}, "sites": [["Ca", "2a", 0, 0, 0], ["Ca", "4i", 0.1606, 0, 0.648], ["Au", "4i", 0.3219, 0, 0.0542], ["Sb", "4i", 0.4443, 0, 0.6727]], "relaxed_in": "r²SCAN+rVV10", "starting_structure": "a calculated one from the Alexandria database"}, "ground_state": {"method": "r²SCAN+rVV10", "program": "our DFT code", "energy_above_hull_meV_per_atom": 59, "magnetic_order": "none"}, "notes_on_the_results": {"notes": ["Within 1.5 eV of the Fermi level the density of states, per eV and atom and averaged over about 0.1 eV, is highest (0.78) at −1.40 eV. It stays above half of that from −1.63 to −0.88 eV, which reaches beyond those 1.5 eV. Within 1.5 eV of the Fermi level it is lowest (0.17) at +0.75 eV."]}, "run_times": {"this_property": ["Our DFT code, r²SCAN+rVV10 single point with density of states, 2 runs (7 atoms, 405 k-points, 2,304-point k-mesh for the density of states): 31 to 35 s each on 16 vCPUs (AMD EPYC).", "Of these, the runs added for the analysis of the shells (methods run: r²SCAN+rVV10) used 9.3 vCPU-minutes.", "Of these, the runs added for the analysis of the Fermi level (methods run: r²SCAN+rVV10) used 8.3 vCPU-minutes.", "A calculation may also rest on runs that weren't added for it."]}}